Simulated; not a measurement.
{"formula": "GaRh3O6", "space_group": "P2/m", "property": "plasma frequency and Fermi velocity", "method": {"name": "r²SCAN", "program": "The DFT code and BoltzTraP2 26.3.1", "known_error": "In our tests on 28 metals, its plasma frequencies missed the measured ones by 13% in the median and were mostly too high, most of all in the magnets Fe and FeSn, at 1.7 and 2.6 times the measured."}, "notes": ["BoltzTraP2 interpolated the bands from 1956 irreducible k-points. The sums over the Fermi surface are at 300 K, without spin–orbit coupling. The plasma frequency is Drude's, unscreened. All electrons are taken to have one mean free path λ, which isn't calculated. Correlations that make electrons heavier are left out.", "These are the figures of the magnetic order that is given, and can change much with that order.", "The remaining notes are on the crystal's structure and ground state.", "Without a U, r²SCAN can turn an insulating oxide or halide with moments into a metal.", "r²SCAN can give a metal moments that are too large, or that the real one lacks, and can choose the wrong order."], "caution": "Some of these results are doubtful; see the notes after them.", "values": {"plasma_frequency_eV": 2.82, "rms_fermi_velocity_1e5_m_per_s": 4.17, "resistivity_times_mean_free_path_1e-16_ohm_m2": 28.1, "lowest_plasma_frequency_eV": 0.16, "highest_plasma_frequency_eV": 4.1, "resistivity_times_mean_free_path_along_best_axis_1e-16_ohm_m2": 15.1, "resistivity_times_mean_free_path_along_worst_axis_1e-16_ohm_m2": null}, "structure": {"cell": {"a": 5.976, "b": 3.067, "c": 6.208, "beta": 108.6}, "sites": [["Ga", "1a", 0, 0, 0], ["Rh", "1e", 0.5, 0.5, 0], ["Rh", "1f", 0, 0.5, 0.5], ["Rh", "1g", 0.5, 0, 0.5], ["O", "2m", 0.1915, 0, 0.4945], ["O", "2m", 0.3842, 0, 0.1582], ["O", "2n", 0.1178, 0.5, 0.8491]], "relaxed_in": "r²SCAN", "starting_structure": "a calculated one from the Alexandria database"}, "ground_state": {"method": "r²SCAN", "program": "dft", "energy_above_hull_meV_per_atom": 87, "magnetic_order": "antiferromagnetic", "kind_of_order_is_decided_in_this_method": false}, "notes_on_the_results": {"notes": ["The plasma frequency is 4.10 eV along b, 2.67 along a and 0.16 normal to the ab plane, with a root mean square of 2.82. On their own k-mesh, these sums have 0.19 states per eV and atom at the Fermi level.", "The resistivity times λ is 15.1 × 10⁻¹⁶ Ω m² along b, 24.8 along a and 5200 normal to the ab plane, with a harmonic mean of 28.1. A product of over 999 isn't given as a value, since it is only rough, and the k-mesh's noise can make it far too low.", "A plasma frequency under 0.2 eV may be mostly the k-mesh's noise.", "The remaining notes are on the crystal's structure and ground state.", "The crystal's relaxation began in space group Cmmm with 10 atoms in the primitive cell, and didn't keep that symmetry.", "The magnetic order is undecided, since the lowest states are too close to rank with confidence."]}, "run_times": {"this_property": ["r²SCAN single point with band energies, 11 runs (20 atoms, 512 k-points, spin-polarised): from 49 s (bands at 95 k-points) to 86 s (bands at 320 k-points) on 16 vCPUs (AMD EPYC), summing to 12 min.", "BoltzTraP2, band interpolation and Boltzmann transport, 4 runs (20 atoms, 10 bands): from 5 s (95 irreducible k-points) to 21 s (1,956 irreducible k-points) on 4 vCPUs (AMD EPYC), summing to 36 s.", "Together these used 3.2 vCPU-hours."]}}